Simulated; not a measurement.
{"property": "binding of a point defect to a dislocation", "host": "Si", "host_structure": "diamond-cubic", "dislocation": "90° Shockley partial", "burgers_vector": "1/6⟨112⟩, 2.22 Å long", "line": "⟨110⟩", "glide_plane": "{111}", "form": "glide set, with the double-period reconstruction", "defect": "Cr in place of Si", "series": ["Substitutes for Si, and its vacancy, at the 90° Shockley partial (double period) in Si, by defect", "Cr in place of Si at the dislocations of Si, by dislocation", "Substitutional Cr at the 90° Shockley partial (double period) in diamond-cubic elements, by host"], "definition": "The defect's energy in the perfect crystal less that at its best place found at the core, each over the same cell without it, so that a positive value means attraction. The defect is defined by the atoms added and removed, and may take any shape. The main value has the Fermi level at the middle of each method's own gap, and on each side the charge that HSE06 makes stable there, among those found. The cores' own bands keep their filling.", "cell": "A periodic cell of 576 atoms, 15.4 Å long along the line, has two straight dislocations of opposite sign, joined by a ribbon of intrinsic stacking fault. Each lies 19 Å from the nearest other, and the cell was strained to cancel its mean stress, except along the line. One dislocation takes the defect.", "method": "Plane-wave PAW DFT in our DFT code, at 0 K, with no vibrations or spin–orbit coupling. Every run has a cutoff of 330 eV (the middle of its fade, and below the program's default for many elements) and Gaussian smearing of 0.01 eV. r²SCAN relaxed the structures, at its own lattice. The values in HSE06 and a dielectric-dependent r²SCAN hybrid (8.5% exact exchange, which is 1/ε∞ in r²SCAN) are single points on those. Each supercell's energy follows our DFT code's search for lower electronic states, magnetic ones included. The reference is a perfect supercell of 576 atoms with the same length along the line. Forces are under 0.02 eV/Å, at the k-point (¼, ¼, ¼). Charged cells have Kumagai and Oba's correction, with r²SCAN's static permittivity (a mean of 11.7), and the two cells are aligned by the potential at the atoms farthest from the cores. A charge counts only where our own test finds its carriers bound to the defect, and not spread through the cell or along a core. A carrier that only a hybrid's own relaxation would trap is missed.", "search": "At the core the learned potential PET-OMat made 79 relaxations, from unlike sites and from random leaps. At each charge of the main search another learned potential relaxed 59 starts. DFT relaxed 23 structures: the lowest of those and some sites picked for their strain or bonding, and at other charges its own lowest and some with a bond opened. The perfect crystal was searched likewise, with 10 in DFT.", "known_errors": "This kind of calculation missed its small check against measurements. In Si, r²SCAN binds neutral O 44% and neutral B 90% more strongly than measured, and neutral Au 53% more weakly, though measurements average over sites. A weaker check of sites, mostly against images of nitride alloys, passed with 9 of 10: in eight cases in GaN, AlN and diamond (four from one experiment) r²SCAN puts the solute on the observed side of the core, as its size alone would, and in GaN it picks the dislocation that gathers more Al, but not the one that gathers more Mg. Binding energies in other hosts, and the charge levels, are unchecked. In 15 repeats, a cell with 1.8 times the atoms changed r²SCAN's binding by 0.025 eV (3%) on average, and by up to 0.08 eV (20%) for a charged dopant in GaAs. In 5, a longer line changed it by 0.016 eV (1%) on average. In 29 random cases, two searches from different seeds, one twice as wide and neither with exchanges of atoms, gave main values within 0.05 eV in 25. For a vacancy and an interstitial in SiC they differed by 0.6 and 0.7 eV (19 and 66%). In 6 cases the energy at some charge differed by over 0.1 eV, so the other charges and the levels are less sure. On 67 bindings in 14 semiconductors, r²SCAN in VASP differed by 0.024 eV (2%) on average, and at most by 0.18 eV (43%), for Cu in InP. That leaves out five in which VASP ended in another spin state, and those in which it gave no value. In 58 tests of r²SCAN, PBEsol and RPBE on small cells, these settings gave forces within 0.5% of those at 600 eV with the default cores.", "charge": {"at_the_core": -1, "in_the_perfect_crystal": 0}, "binding_energy_eV": {"r²SCAN": 0.74, "HSE06": 0.86, "dielectric-dependent r²SCAN hybrid": 0.78}, "agreement": "All find attraction. They span 0.12 eV, or 15% of their mean size.", "by_charge": {"+2": {"r²SCAN at the core": "leaves holes in a band", "r²SCAN in the perfect crystal": "leaves holes in a band"}, "+1": {"r²SCAN at the core": "leaves holes in a band", "r²SCAN in the perfect crystal": "not calculated"}, "0": {"r²SCAN at the core": "5 Si at 2.29–2.71 Å, 2.0 μB", "r²SCAN in the perfect crystal": "4 Si at 2.41–2.42 Å, 2.0 μB", "binding_eV": {"r²SCAN": 0.57, "HSE06": 0.59}}, "−1": {"r²SCAN at the core": "5 Si at 2.29–2.68 Å, 3.0 μB", "r²SCAN in the perfect crystal": "4 Si at 2.39–2.42 Å, 3.0 μB", "binding_eV": {"r²SCAN": 1.13, "HSE06": 1.16}}, "−2": {"r²SCAN at the core": "leaves electrons in a band", "r²SCAN in the perfect crystal": "leaves electrons in a band"}}, "charge_levels": {"about": "Transitions between the charges that count, in eV above the perfect crystal's valence edge, so with no shallow, hydrogen-like ones. HSE06 has only the charges that r²SCAN makes stable in or near its gap, at the core or in the crystal. The core's are given only within the window in which the clean core stays neutral, as judged by the clean array's bands and by opening a bond to trap two carriers.", "r²SCAN": {"crystal's_gap": 0.77, "in_the_perfect_crystal": {"0/−1": 0.77}, "window": [0.07, 0.59], "at_the_core": {"0/−1": 0.22}, "binding_eV_with_the_Fermi_level_at_the_window's_ends": [0.57, 0.95]}, "HSE06": {"crystal's_gap": 1.15, "in_the_perfect_crystal": {"0/−1": 0.88}, "window": [0.09, 0.97], "at_the_core": {"0/−1": 0.31}, "binding_eV_with_the_Fermi_level_at_the_window's_ends": [0.59, 1.16]}}, "by_place": {"about": "r²SCAN's binding at each unlike place that it relaxed, with the charge 0 there and in the perfect crystal.", "columns": ["x from the core's middle (Å)", "y", "the clean site's volume (% over the crystal's)", "nearest atoms", "binding (eV)"], "rows": [[-0.1, 0.2, 2.3, "5 Si at 2.29–2.71 Å", 0.57], [0.1, 0.2, 2.2, "5 Si at 2.29–2.67 Å", 0.51], [1.2, -0.4, 0.0, "6 Si at 2.39–2.83 Å", 0.49], [-1.2, -0.6, 0.8, "6 Si at 2.37–2.84 Å", 0.43], [-1.1, 0.9, 2.2, "5 Si at 2.39–2.90 Å", 0.4], [0.1, 2.7, 6.6, "4 Si at 2.45–2.49 Å", 0.35], [-11.0, -8.9, 0.1, "4 Si at 2.41–2.42 Å", 0.0, "between the dislocations"], [-2.2, -3.5, -5.9, "4 Si at 2.35–2.39 Å", -0.09]]}, "structures_in_r²SCAN": {"about": "Of the main states. Atoms are given in Å from the guest, with z along the line, and at the core y normal to {111}. The crystal's nearest neighbours are 2.36 Å apart. A Löwdin charge depends on its basis, and suits only a comparison of the two places.", "clean_core": {"period_ang": 7.7, "in_7.70_ang_of_line": {"rings_of_3_4_5_or_7_atoms": {"5": 4, "7": 8}, "atoms_without_their_four_usual_neighbours": {}}, "shortest_and_longest_bonds_ang": {"Si–Si": [2.31, 2.46]}, "least_and_greatest_bond_angle_deg": [94, 134]}, "at_the_core": {"ang_from_the_core's_middle": 0.1, "side": "level with its middle", "clean_site's_Voronoi_volume_percent_over_the_crystal's": 2.3, "clean_site's_neighbours": {"Si": 4}, "electron's_potential_energy_at_the_clean_site_over_the_far_atoms'_eV": -0.11, "nearest_atoms": "5 Si at 2.29–2.68 Å", "ang_off_its_site": 0.81, "host_atoms_that_moved_over_0.3_bonds": 0, "Lowdin_charge_e": 0.69, "moment_added_to_the_cell_muB": 3.0, "guest's_Hirshfeld_moment_muB": 2.92, "charge_correction_eV": 0.06, "atoms": ["Cr 0.00 0.00 0.00", "Si -0.11 -0.57 -2.21", "Si 0.71 -0.37 2.23", "Si -0.06 2.49 -0.46", "Si 2.51 -0.47 -0.60", "Si -2.57 -0.45 -0.60", "Si 0.04 -2.62 1.39", "Si 0.02 -2.89 -2.46", "Si 1.04 -3.63 -0.50", "Si -0.76 0.38 3.81", "Si -1.23 3.44 1.39", "Si -3.81 0.39 1.27", "Si 3.85 0.35 1.19", "Si 2.17 3.43 -0.55", "Si -3.15 -2.74 -0.55", "Si 3.16 -2.75 -0.58"]}, "in_the_perfect_crystal": {"nearest_atoms": "4 Si at 2.41–2.42 Å", "ang_off_its_site": 0.0, "host_atoms_that_moved_over_0.3_bonds": 0, "Lowdin_charge_e": 0.72, "moment_added_to_the_cell_muB": 2.0, "guest's_Hirshfeld_moment_muB": 2.75, "relaxation_volume_from_the_cell's_pressure_ang3": 3.4, "atoms": ["Cr 0.00 0.00 0.00", "Si 1.14 -0.81 1.97", "Si 1.14 -0.81 -1.97", "Si 0.00 2.41 0.00", "Si -2.28 -0.81 0.00", "Si 0.00 0.00 3.86", "Si 0.00 0.00 -3.86", "Si -1.12 3.15 1.93", "Si -3.34 0.00 1.93", "Si -1.12 3.15 -1.93", "Si -3.34 0.00 -1.93", "Si 2.23 3.15 0.00", "Si 3.35 0.00 1.93", "Si -2.23 -3.16 0.00", "Si 3.35 0.00 -1.93", "Si 1.12 -3.16 1.93", "Si 1.12 -3.16 -1.93"]}}, "run_times": ["r²SCAN relaxation of the host alone in the dipole's cell, with a search for lower electronic states, in our DFT code (576 atoms): 339 s on 32 vCPUs (AMD EPYC).", "a search of a defect's sites and shapes, with the learned potential PET-OMat, 2 runs (576 atoms): 249 to 405 s each on 16 vCPUs (AMD EPYC).", "r²SCAN relaxation of the defect in the dipole's cell, with a search for lower electronic states, in our DFT code, 23 runs (576 atoms): 50 to 141 s each on one H100.", "relaxations with a learned potential, and not DFT, 9 runs (576 atoms): 4 to 14 s each on one shared H100.", "HSE06 single point of the defect in the dipole's cell, with a search for lower electronic states, in our DFT code, 3 runs (576 atoms): 68 to 118 s each on one H100.", "HSE06 single point of the host alone in the dipole's cell, with a search for lower electronic states, in our DFT code (576 atoms): 44 s on one H200.", "r²SCAN relaxation of carriers that the clean core traps, in the dipole's cell, with a search for lower electronic states, in our DFT code, 2 runs (576 atoms): 328 to 339 s each on 32 vCPUs (AMD EPYC).", "dielectric-dependent r²SCAN hybrid single point of the defect in the dipole's cell, with a search for lower electronic states, in our DFT code (576 atoms): 78 s on one H100.", "dielectric-dependent r²SCAN hybrid single point of the host alone in the dipole's cell, with a search for lower electronic states, in our DFT code (576 atoms): 54 s on one H200.", "r²SCAN relaxation of the host alone in the perfect supercell, with a search for lower electronic states, in our DFT code (576 atoms): 321 s on 32 vCPUs (AMD EPYC).", "r²SCAN relaxation of the defect in the perfect supercell, with a search for lower electronic states, in our DFT code, 10 runs (576 atoms): 45 to 142 s each on one H100.", "HSE06 single point of the defect in the perfect supercell, with a search for lower electronic states, in our DFT code, 2 runs (576 atoms): 64 to 73 s each on one H100.", "HSE06 single point of the host alone in the perfect supercell, with a search for lower electronic states, in our DFT code (576 atoms): 47 s on one H100.", "dielectric-dependent r²SCAN hybrid single point of the defect in the perfect supercell, with a search for lower electronic states, in our DFT code (576 atoms): 166 s on one H100.", "dielectric-dependent r²SCAN hybrid single point of the host alone in the perfect supercell, with a search for lower electronic states, in our DFT code (576 atoms): 56 s on one H200."]}